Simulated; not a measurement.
{"formula": "RbScSnTe3", "space_group": "P2_1/m", "property": "orbital make-up of the electronic states", "method": {"name": "r²SCAN+rVV10, with Löwdin's projections of the states", "program": "our DFT code", "known_error": "In our tests on 61 crystals, our DFT code and VASP agreed within 0.05 eV on a centre and 1 point on a share nine times in ten, but another choice of orbitals often changes a share by 10 to 60% of itself, and typically moves a centre by 0.1 eV, or by 0.3 for an early metal's d and 0.7 for a metal's p."}, "notes": ["Our DFT code projects the states on free atoms' orbitals, made orthogonal by Löwdin's method, and our own script averages over energy, so counts and shares are approximate.", "A shell's centre is the mean energy of the middle 80% of its filled states, over all its element's atoms, and its marks are the means around their 10% and 90% points. Its count includes its share of the bonds, so a formally empty shell has one too.", "Energies are from the valence-band top, and states are counted down to −17 eV. A shell may have gaps between its marks, so its centre is a mean and needn't be a level. Weight in a distant band can pull a mark far out, and the centre too.", "The shares of the highest filled and the lowest empty state are means over any states that are degenerate with them. Those within 0.3 eV can differ, since a flatter band nearby can outweigh that state.", "The rest of the states lies in shells that aren't named, such as most elements' outer s, or in no orbital, as between the atoms. Most metals' empty p shells aren't projected on, so their neighbours' counts and shares take in part of that weight.", "The d shell of Sc is wide enough to take in part of the neighbours' states, so its weight in the filled states can be too high.", "These states are calculated without spin–orbit coupling, which would split Rb 4p, Sn 5p and Te 5p.", "The remaining notes are on the crystal's structure and ground state.", "Without spin–orbit coupling, a narrow gap in r²SCAN+rVV10 of a compound of Sb, Te, Hg or Tl can be too wide as well as too narrow."], "structure": {"cell": {"a": 9.347, "b": 4.293, "c": 11.381, "beta": 109.79}, "sites": [["Rb", "2e", 0.2143, 0.25, 0.2622], ["Sc", "2e", 0.6292, 0.25, 0.1538], ["Sn", "2e", 0.1302, 0.25, 0.5544], ["Te", "2e", 0.1347, 0.25, 0.8038], ["Te", "2e", 0.5957, 0.25, 0.8921], ["Te", "2e", 0.6463, 0.25, 0.4222]], "relaxed_in": "r²SCAN+rVV10", "starting_structure": "a calculated one from the Alexandria database"}, "values": {"filled_shells": {"Rb 4p": {"electrons_per_atom": 6.0, "centre_eV": -11.91, "lower_mark_eV": -12.1, "upper_mark_eV": -11.5}, "Sc 3d": {"electrons_per_atom": 1.6, "centre_eV": -2.33, "lower_mark_eV": null, "upper_mark_eV": -1.3}, "Sn 5s": {"electrons_per_atom": 1.7, "centre_eV": -6.78, "lower_mark_eV": -10.8, "upper_mark_eV": -1.4}, "Sn 5p": {"electrons_per_atom": 2.2, "centre_eV": null, "lower_mark_eV": null, "upper_mark_eV": -1.4}, "Te 5s": {"electrons_per_atom": 1.8, "centre_eV": -10.98, "lower_mark_eV": -11.9, "upper_mark_eV": -8.6}, "Te 5p": {"electrons_per_atom": 4.7, "centre_eV": -2.4, "lower_mark_eV": -4.1, "upper_mark_eV": -1.1}}, "shares_within_0.3_eV_of_the_valence_band_top_percent": {"Te 5p": 62, "Sn 5s": 19, "Sn 5p": 9, "Sc 3d": 6, "Te 5s": 1, "the rest": 4}, "shares_within_0.3_eV_of_the_conduction_band_bottom_percent": {"Sc 3d": 71, "Te 5p": 9, "Sn 5p": 8, "Sn 5s": 2, "Te 5s": 1, "the rest": 9}, "shares_of_the_highest_filled_state_percent": {"Te 5p": 71, "Sn 5s": 16, "Sn 5p": 8, "Te 5s": 1, "Sc 3d": 1, "the rest": 4}, "shares_of_the_lowest_empty_state_percent": {"Sc 3d": 83, "Te 5p": 4, "the rest": 13}}, "ground_state": {"method": "r²SCAN+rVV10", "program": "our DFT code", "energy_above_hull_meV_per_atom": 9, "magnetic_order": "none"}, "notes_on_the_results": {"notes": ["Part of Sn 5p lies far down, among the s bands, which pull its lower mark down to −10.4 eV, and can pull its centre too, which comes out at −3.84 eV, so neither is given as a value.", "Part of Sc 3d lies far down, among the s bands, which pull its lower mark down to −6.9 eV, so that isn't given as a value.", "The highest energy at which Rb 4p holds most of the states is −11.66 eV, with no empty range between that and the next filled states."]}, "run_times": {"this_property": ["Our DFT code, r²SCAN+rVV10 single point with density of states (12 atoms, 54 k-points, 546-point k-mesh for the density of states): 63 s on 16 vCPUs (Intel Xeon)."]}}